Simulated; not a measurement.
{"formula": "C6H3Cl2OTl", "space_group": "P2_1/c", "property": "electric field gradients and quadrupole couplings", "method": {"name": "r²SCAN+rVV10", "program": "dft", "known_error": "In our tests on 74 crystals, 83 quadrupole couplings of various elements lay typically 10% from the measured ones, and within 25% four times in five, though small ones can be far off."}, "notes": ["The gradients are for atoms at rest. Vzz is the tensor's principal value of largest size. A coupling is the size of eQVzz/h, for the isotope's tabulated quadrupole moment Q (Stone, IAEA, INDC(NDS)-0833, 2021). A site's number counts its element's sites in the structure's order.", "Spin–orbit coupling is left out, which can move the gradients at and beside Tl. In our tests it moved some heavy elements' by next to nothing, and Bi's in Bi₂Se₃ by over half.", "We haven't compared a gradient at Tl with measurement, so the known error doesn't cover it.", "Our tests had no ²H. Where water or a CH₃, NH₃ or NH₄ group turns, a measured coupling is an average, and can be far smaller.", "The remaining notes are on the crystal's structure and ground state.", "The gap in r²SCAN+rVV10 is typically 20 to 30% too narrow, by our tests.", "With spin–orbit coupling a gap in r²SCAN+rVV10 is usually too narrow, so it needn't be nearer the real one than the gap without."], "caution": "Some of these results are doubtful; see the notes after them.", "structure": {"cell": {"a": 3.808, "b": 19.86, "c": 9.657, "beta": 94.3}, "sites": [["Tl", "4e", 0.24, 0.0747, 0.0988], ["H", "4e", 0.1439, 0.6797, 0.5725], ["H", "4e", 0.2098, 0.1124, 0.4858], ["H", "4e", 0.4064, 0.2311, 0.5197], ["C", "4e", 0.2848, 0.6643, 0.6691], ["C", "4e", 0.3582, 0.7107, 0.7741], ["C", "4e", 0.3549, 0.1275, 0.5816], ["C", "4e", 0.3863, 0.5963, 0.6866], ["C", "4e", 0.4293, 0.0803, 0.6851], ["C", "4e", 0.4622, 0.194, 0.6004], ["O", "4e", 0.3197, 0.5519, 0.5871], ["Cl", "4e", 0.2097, 0.7068, 0.2471], ["Cl", "4e", 0.282, 0.5021, 0.1583]], "relaxed_in": "r²SCAN+rVV10", "starting_structure": "a measured one from the Crystallography Open Database"}, "values": {"sites": {"Tl": {"Vzz_1e21_V_per_m2": -13.4, "asymmetry": 0.17}, "H1": {"Vzz_1e21_V_per_m2": 2.89, "asymmetry": 0.09, "isotope": "2H", "quadrupole_coupling_size_MHz": 0.2, "highest_NQR_line_MHz": 0.155}, "H2": {"Vzz_1e21_V_per_m2": 2.91, "asymmetry": 0.07, "isotope": "2H", "quadrupole_coupling_size_MHz": 0.201, "highest_NQR_line_MHz": 0.154}, "H3": {"Vzz_1e21_V_per_m2": 2.93, "asymmetry": 0.08, "isotope": "2H", "quadrupole_coupling_size_MHz": 0.202, "highest_NQR_line_MHz": 0.156}, "C1": {"Vzz_1e21_V_per_m2": 1.23, "asymmetry": 0.11}, "C2": {"Vzz_1e21_V_per_m2": -3.66, "asymmetry": 0.82}, "C3": {"Vzz_1e21_V_per_m2": 2.56, "asymmetry": 0.19}, "C4": {"Vzz_1e21_V_per_m2": -2.42, "asymmetry": 0.67}, "C5": {"Vzz_1e21_V_per_m2": 3.92, "asymmetry": 0.53}, "C6": {"Vzz_1e21_V_per_m2": 1.58, "asymmetry": 0.25}, "O": {"Vzz_1e21_V_per_m2": 13.2, "asymmetry": 0.64, "isotope": "17O", "quadrupole_coupling_size_MHz": 8.15, "highest_NQR_line_MHz": 2.29}, "Cl1": {"Vzz_1e21_V_per_m2": 34.0, "asymmetry": 0.07, "Vzz_axis": "towards a neighbouring C", "isotope": "35Cl", "quadrupole_coupling_size_MHz": 67.1, "highest_NQR_line_MHz": 33.6}, "Cl2": {"Vzz_1e21_V_per_m2": 33.4, "asymmetry": 0.08, "Vzz_axis": "towards a neighbouring C", "isotope": "35Cl", "quadrupole_coupling_size_MHz": 66.0, "highest_NQR_line_MHz": 33.1}}}, "ground_state": {"method": "r²SCAN+rVV10", "program": "dft", "energy_above_hull_meV_per_atom": 339, "magnetic_order": "none"}, "notes_on_the_results": {"notes": ["By Löwdin's projections, Cl1's p orbital along the axis of Vzz holds 1.28 electrons, and the two across it 1.93 each on average; Cl2's p orbital along the axis of Vzz holds 1.29 electrons, and the two across it 1.91 each on average. These counts move charge from anions to cations, so they compare only between sites with like neighbours, and to about 0.03 electron. In our tests such counts followed large changes of a gradient, but not always those of about 10%.", "Where the asymmetry is near 1, Vzz's sign and axis say little."]}, "run_times": {"this_property": ["r²SCAN+rVV10 single point with electric field gradients (52 atoms, 54 k-points): 26 s on 16 vCPUs (AMD EPYC).", "r²SCAN+rVV10 single point (52 atoms, 54 k-points): 45 s on 16 vCPUs (AMD EPYC).", "Together these used 19 vCPU-minutes."]}}